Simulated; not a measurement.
{"formula": "BaZn2Bi2", "space_group": "Pnma", "property": "electric field gradients and quadrupole couplings", "method": {"name": "r²SCAN+rVV10", "program": "dft", "known_error": "In our tests on 74 crystals, 83 quadrupole couplings of various elements lay typically 10% from the measured ones, and within 25% four times in five, though small ones can be far off."}, "notes": ["The gradients are for atoms at rest. Vzz is the tensor's principal value of largest size. A coupling is the size of eQVzz/h, for the isotope's tabulated quadrupole moment Q (Stone, IAEA, INDC(NDS)-0833, 2021, and for Bi arXiv:2503.19488). A site's number counts its element's sites in the structure's order. The gradients are calculated with harder PAW data than usual, which can change the gradients at elements other than Bi by about a tenth.", "Spin–orbit coupling is left out, which can move the gradients at and beside Bi. In our tests it moved some heavy elements' by next to nothing, and Bi's in Bi₂Se₃ by over half."], "caution": "Some of these results are doubtful; see the notes after them.", "structure": {"cell": {"a": 10.625, "b": 4.617, "c": 11.865}, "sites": [["Ba", "4c", 0.258, 0.25, 0.183], ["Zn", "4c", 0.0638, 0.25, 0.8806], ["Zn", "4c", 0.0869, 0.25, 0.4615], ["Bi", "4c", 0.3459, 0.25, 0.4728], ["Bi", "4c", 0.4588, 0.25, 0.8308]], "relaxed_in": "r²SCAN+rVV10", "starting_structure": "a guess, made by putting other elements into another crystal's structure, and relaxing or resizing it with learned potentials"}, "values": {"sites": {"Ba": {"Vzz_1e21_V_per_m2": 2.79, "asymmetry": 0.51, "isotope": "137Ba", "quadrupole_coupling_size_MHz": 15.9, "highest_NQR_line_MHz": 8.3}, "Zn1": {"Vzz_1e21_V_per_m2": 3.78, "asymmetry": 0.47, "isotope": "67Zn", "quadrupole_coupling_size_MHz": 11.2, "highest_NQR_line_MHz": 3.22}, "Zn2": {"Vzz_1e21_V_per_m2": 1.53, "asymmetry": 0.29, "isotope": "67Zn", "quadrupole_coupling_size_MHz": 4.52, "highest_NQR_line_MHz": 1.33}, "Bi1": {"Vzz_1e21_V_per_m2": 20.4, "asymmetry": 0.91, "Vzz_axis": "along a (towards a neighbouring Zn)", "isotope": "209Bi", "quadrupole_coupling_size_MHz": 208, "highest_NQR_line_MHz": 32.2}, "Bi2": {"Vzz_1e21_V_per_m2": -27.6, "asymmetry": 0.85, "Vzz_axis": "at 73° to its shortest bond (to Zn)", "isotope": "209Bi", "quadrupole_coupling_size_MHz": 282, "highest_NQR_line_MHz": 44.2}}}, "ground_state": {"method": "r²SCAN+rVV10", "program": "dft", "energy_above_hull_meV_per_atom": 17, "magnetic_order": "none"}, "notes_on_the_results": {"notes": ["By Löwdin's projections, Bi1's p orbital along the axis of Vzz holds 1.39 electrons, and the two across it 1.42 each on average; Bi2's p orbital along the axis of Vzz holds 1.42 electrons, and the two across it 1.39 each on average. These counts move charge from anions to cations, so they compare only between sites with like neighbours, and to about 0.03 electron. In our tests an imbalance of under 0.2 electron followed the gradient poorly.", "At Ba, Zn1 and Zn2, a coarser mesh of k-points may change the gradient by up to a quarter, or by 0.04 × 10²¹ V/m² where it is small.", "Where the asymmetry is near 1, Vzz's sign and axis say little.", "The remaining notes are on the crystal's structure and ground state.", "Learned potentials relaxed some other structures of this formula and put them higher, and DFT didn't calculate them, so one may still be lower.", "The ground state's bands, in r²SCAN+rVV10, touch or overlap only slightly, and that functional can close a real gap.", "Spin–orbit coupling takes the ground state's density of states at the Fermi level from 0.02 to 0.05 per eV per atom."]}, "run_times": {"this_property": ["r²SCAN+rVV10 single point with electric field gradients, 2 runs (20 atoms, 800 eV cutoff): 94 s (330 k-points) and 2.1 min (168 k-points) on 16 vCPUs.", "r²SCAN+rVV10 single point (20 atoms, 168 k-points): 51 s on 16 vCPUs (Intel Xeon).", "Together these used 73 vCPU-minutes."]}}